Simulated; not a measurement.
{"formula": "YPt", "space_group": "Pnma", "property": "relaxed structure and ground state", "method": {"name": "r²SCAN", "program": "VASP 6.6.1", "in_general": "The crystal is relaxed with density functional theory in VASP, a plane-wave PAW code, using r²SCAN, a meta-GGA functional, with spin. DFT starts from a learned potential's guess (PET-MAD or PET-OMat) where that lies near the starting structure, and from the starting structure too where the guess goes far. A few collinear magnetic orders are tried wherever a moment survives, and the relaxation keeps the starting symmetry unless such an order lowers it. All this is at 0 K, for perfectly ordered crystals, without zero-point energy, spin–orbit coupling, a Hubbard U or long-range dispersion forces. VASP gives the energies, forces and stresses, and our own optimiser moves the atoms and the cell, with the stress corrected for the finite cutoff."}, "structure": {"cell": {"a": 7.068, "b": 4.498, "c": 5.551}, "sites": [["Y", "4c", 0.1827, 0.25, 0.1409], ["Pt", "4c", 0.0431, 0.25, 0.6532]], "relaxed_in": "r²SCAN", "starting_structure": "a calculated one from the Materials Project", "before_relaxation": {"space_group": "Pnma", "cell": {"a": 7.046, "b": 4.514, "c": 5.552}, "sites": [["Y", "4c", 0.182, 0.25, 0.1396], ["Pt", "4c", 0.0428, 0.25, 0.6529]]}}, "values": {"volume_Å3_per_atom": 22.06, "density_g_per_cm3": 10.69, "formation_energy_eV_per_atom": -1.356, "cohesive_energy_eV_per_atom": 6.25, "band_gap_eV": 0.0, "magnetic_order": "none"}, "notes_on_the_results": {"notes": ["Relaxed YPt: space group Pnma, 8 atoms in the primitive cell, 22.06 Å³ per atom, 10.69 g/cm³", "Neighbours: Y has 7 Pt at 2.88 to 3.03 Å and 8 Y (4 at 3.70, 2 at 3.74 and 2 at 3.77 Å). Pt has 7 Y at 2.88 to 3.03 Å and 2 Pt at 2.88 Å.", "Formation energy: −1.356 eV per atom, from hcp Y (space group P6_3/mmc, ferromagnetic in r²SCAN, unlike the real metal; the moments lower it by about 40 meV per atom) and fcc Pt (space group Fm-3m).", "Cohesive energy: 6.25 eV per atom, from free atoms. The elements' own are Y 4.13, Pt 5.65. These all leave out spin–orbit coupling, which usually lowers a free atom's energy more than a bound one's, and so would probably lower the crystal's cohesive energy by up to about 0.29 eV per atom.", "Magnetism: no moments. No lower state came from starting with parallel spins.", "Band gap (r²SCAN): none, so it is a metal. The density of states at the Fermi level, averaged over about 0.1 eV, is 0.58 per eV per atom."]}, "run_times": {"this_calculation": ["VASP, r²SCAN single point, 3 runs (8 atoms, light settings): from 2.8 min (36 k-points, spin-polarised) to 5.2 min (120 k-points, spin-polarised) on 4 vCPUs (AMD EPYC), summing to 11 min.", "VASP, r²SCAN single point (8 atoms, 240 k-points): 3.0 min on 16 vCPUs (AMD EPYC).", "The learned potential PET-OMat, finite-difference Hessian to precondition DFT's relaxation, 2 runs (8 atoms): 9 to 10 s each on 4 vCPUs (AMD EPYC).", "VASP, r²SCAN relaxation, 2 runs (8 atoms, 2 steps): 3.6 min (120 k-points) and 5.3 min (240 k-points) on 16 vCPUs (AMD EPYC).", "VASP, r²SCAN single point with band energies (8 atoms, 240 k-points, bands at 150 k-points): 3.7 min on 16 vCPUs (Intel Xeon).", "Together these used 4.9 vCPU-hours."]}}